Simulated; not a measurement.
{"series": "Core levels after adsorption of water and the alcohols, ROH, on bare β-Ga₂O₃(010)", "what_changes": "the group R", "about": "These values are gathered from the members' own records, and the series may have further members that aren't given here. A pair of members is compared in the methods that have both. The methods disagree on it if two put it in opposite orders, each by more than any stated margin, and it's otherwise too close to tell if one is within that margin. Signs are counted likewise. A percentage is null where the mean size is within the margin. Agreement between methods doesn't show that they're right.", "quantities": [{"quantity": "O 1s binding energy from the clean face's vacuum level, in eV", "methods_and_checks": ["Plane-wave PAW DFT in VASP 6.6.1, as the difference of total energies with and without a core hole, corrected on a surface for the hole's periodic images. Each functional takes the same structure, which r²SCAN+rVV10 in our DFT code relaxed, mostly from a learned potential's proposal. Each element's binding energies are tied to one measured line, so the functionals' agreement on their size shows little, and it's their changes between members that test them. The runs have a frozen core, and on our test molecules r²SCAN's 2p shifts of Al, Si, P and S were on average 6 to 7% larger than all-electron PySCF's, by up to 0.6 eV, and some metals' were off by as large a share or more. A small shift whose initial- and final-state parts nearly cancel can be off by a larger one. A member with unlike atoms of an element gives the sort that its note names. Unless the quantity names an element, that atom can be of another element from one member to the next, as the one that binds comes first. Outside metals each face has its own zero, its vacuum level, so a change of binding energy between faces includes that of their potentials, and spectra wouldn't show it as it stands. Members can differ in their site and coverage, and their own records have the known errors."], "members": [{"member": "MeOH", "note": "1s of O in MeOH, bonded to H and C, and to Ga of the surface; its sort is unchecked against measurements", "r²SCAN": 539.0, "HSE06": 539.01, "PBEsol": 539.02}, {"member": "EtOH", "note": "1s of O in EtOH, bonded to H and C, and to Ga of the surface; its sort is unchecked against measurements", "r²SCAN": 538.75, "HSE06": 538.76, "PBEsol": 538.78}, {"member": "iPrOH", "note": "1s of O in iPrOH, bonded to H and C, and to Ga of the surface; its sort is unchecked against measurements", "r²SCAN": 538.62, "HSE06": 538.63, "PBEsol": 538.64}], "agreement": {"margin": 0.1, "all methods": {"on_each_member's_sign": {"agree": 3, "disagree": 0}, "on_each_pair's_order": {"agree": 3, "disagree": 0}}, "HSE06 against r²SCAN": {"on_each_member's_sign": {"agree": 3, "disagree": 0}, "on_each_pair's_order": {"agree": 3, "disagree": 0}, "mean_difference": 0.01, "mean_absolute_difference_as_percent_of_the_mean_size": 0.0, "mean_absolute_difference_in_changes_between_members_as_percent_of_their_mean_size": 0.0}, "PBEsol against r²SCAN": {"on_each_member's_sign": {"agree": 3, "disagree": 0}, "on_each_pair's_order": {"agree": 3, "disagree": 0}, "mean_difference": 0.0233, "mean_absolute_difference_as_percent_of_the_mean_size": 0.0, "mean_absolute_difference_in_changes_between_members_as_percent_of_their_mean_size": 2.6}}}, {"quantity": "shift of the named atom's line from the free molecule's, in eV", "methods_and_checks": ["Plane-wave PAW DFT in VASP 6.6.1, as the difference of total energies with and without a core hole, corrected on a surface for the hole's periodic images. Each functional takes the same structure, which r²SCAN+rVV10 in our DFT code relaxed, mostly from a learned potential's proposal. Each element's binding energies are tied to one measured line, so the functionals' agreement on their size shows little, and it's their changes between members that test them. The runs have a frozen core, and on our test molecules r²SCAN's 2p shifts of Al, Si, P and S were on average 6 to 7% larger than all-electron PySCF's, by up to 0.6 eV, and some metals' were off by as large a share or more. A small shift whose initial- and final-state parts nearly cancel can be off by a larger one. A member with unlike atoms of an element gives the sort that its note names. Unless the quantity names an element, that atom can be of another element from one member to the next, as the one that binds comes first. Outside metals each face has its own zero, its vacuum level, so a change of binding energy between faces includes that of their potentials, and spectra wouldn't show it as it stands. Members can differ in their site and coverage, and their own records have the known errors."], "members": [{"member": "MeOH", "note": "1s of O in MeOH, bonded to H and C, and to Ga of the surface; counted from free MeOH's O bonded to H and C; its sort is unchecked against measurements", "r²SCAN": -0.1, "HSE06": -0.09, "PBEsol": -0.16}, {"member": "EtOH", "note": "1s of O in EtOH, bonded to H and C, and to Ga of the surface; counted from free EtOH's O bonded to H and C; its sort is unchecked against measurements", "r²SCAN": -0.01, "HSE06": 0.0, "PBEsol": -0.05}, {"member": "iPrOH", "note": "1s of O in iPrOH, bonded to H and C, and to Ga of the surface; counted from free iPrOH's O bonded to H and C; its sort is unchecked against measurements", "r²SCAN": 0.13, "HSE06": 0.14, "PBEsol": 0.08}], "agreement": {"margin": 0.1, "all methods": {"on_each_member's_sign": {"agree": 0, "disagree": 0, "too_close_to_tell": 3}, "on_each_pair's_order": {"agree": 2, "disagree": 0, "too_close_to_tell": 1}}, "HSE06 against r²SCAN": {"on_each_member's_sign": {"agree": 1, "disagree": 0, "too_close_to_tell": 2}, "on_each_pair's_order": {"agree": 2, "disagree": 0, "too_close_to_tell": 1}, "mean_difference": 0.01, "mean_absolute_difference_as_percent_of_the_mean_size": null, "mean_absolute_difference_in_changes_between_members_as_percent_of_their_mean_size": 0.0}, "PBEsol against r²SCAN": {"on_each_member's_sign": {"agree": 0, "disagree": 0, "too_close_to_tell": 3}, "on_each_pair's_order": {"agree": 2, "disagree": 0, "too_close_to_tell": 1}, "mean_difference": -0.05, "mean_absolute_difference_as_percent_of_the_mean_size": null, "mean_absolute_difference_in_changes_between_members_as_percent_of_their_mean_size": 8.7}}}, {"quantity": "C 1s binding energy from the clean face's vacuum level, in eV", "methods_and_checks": ["Plane-wave PAW DFT in VASP 6.6.1, as the difference of total energies with and without a core hole, corrected on a surface for the hole's periodic images. Each functional takes the same structure, which r²SCAN+rVV10 in our DFT code relaxed, mostly from a learned potential's proposal. Each element's binding energies are tied to one measured line, so the functionals' agreement on their size shows little, and it's their changes between members that test them. The runs have a frozen core, and on our test molecules r²SCAN's 2p shifts of Al, Si, P and S were on average 6 to 7% larger than all-electron PySCF's, by up to 0.6 eV, and some metals' were off by as large a share or more. A small shift whose initial- and final-state parts nearly cancel can be off by a larger one. A member with unlike atoms of an element gives the sort that its note names. Unless the quantity names an element, that atom can be of another element from one member to the next, as the one that binds comes first. Outside metals each face has its own zero, its vacuum level, so a change of binding energy between faces includes that of their potentials, and spectra wouldn't show it as it stands. Members can differ in their site and coverage, and their own records have the known errors."], "members": [{"member": "MeOH", "note": "1s of C in MeOH, bonded to 3 H and O; its sort is unchecked against measurements", "r²SCAN": 292.62, "HSE06": 292.68, "PBEsol": 292.51}, {"member": "EtOH", "note": "1s of C in EtOH, bonded to 2 H, O and C; its sort is unchecked against measurements", "r²SCAN": 292.63, "HSE06": 292.7, "PBEsol": 292.57}, {"member": "iPrOH", "note": "1s of C in iPrOH, bonded to H, O and 2 C; its sort is unchecked against measurements", "r²SCAN": 292.64, "HSE06": 292.72, "PBEsol": 292.62}], "agreement": {"margin": 0.1, "all methods": {"on_each_member's_sign": {"agree": 3, "disagree": 0}, "on_each_pair's_order": {"agree": 0, "disagree": 0, "too_close_to_tell": 3}}, "HSE06 against r²SCAN": {"on_each_member's_sign": {"agree": 3, "disagree": 0}, "on_each_pair's_order": {"agree": 0, "disagree": 0, "too_close_to_tell": 3}, "mean_difference": 0.07, "mean_absolute_difference_as_percent_of_the_mean_size": 0.0, "mean_absolute_difference_in_changes_between_members_as_percent_of_their_mean_size": null}, "PBEsol against r²SCAN": {"on_each_member's_sign": {"agree": 3, "disagree": 0}, "on_each_pair's_order": {"agree": 0, "disagree": 0, "too_close_to_tell": 3}, "mean_difference": -0.0633, "mean_absolute_difference_as_percent_of_the_mean_size": 0.0, "mean_absolute_difference_in_changes_between_members_as_percent_of_their_mean_size": null}}}, {"quantity": "shift from the substrate's own line, of a surface atom that the species has changed, in eV", "methods_and_checks": ["Plane-wave PAW DFT in VASP 6.6.1, as the difference of total energies with and without a core hole, corrected on a surface for the hole's periodic images. Each functional takes the same structure, which r²SCAN+rVV10 in our DFT code relaxed, mostly from a learned potential's proposal. Each element's binding energies are tied to one measured line, so the functionals' agreement on their size shows little, and it's their changes between members that test them. The runs have a frozen core, and on our test molecules r²SCAN's 2p shifts of Al, Si, P and S were on average 6 to 7% larger than all-electron PySCF's, by up to 0.6 eV, and some metals' were off by as large a share or more. A small shift whose initial- and final-state parts nearly cancel can be off by a larger one. A member with unlike atoms of an element gives the sort that its note names. Unless the quantity names an element, that atom can be of another element from one member to the next, as the one that binds comes first. Outside metals each face has its own zero, its vacuum level, so a change of binding energy between faces includes that of their potentials, and spectra wouldn't show it as it stands. Members can differ in their site and coverage, and their own records have the known errors."], "members": [{"member": "MeOH", "note": "2p3/2 of surface Ga bonded to 3 O, and to O of the species; its sort is unchecked against measurements", "r²SCAN": -0.16, "HSE06": -0.18, "PBEsol": -0.1}, {"member": "EtOH", "note": "2p3/2 of surface Ga bonded to 3 O, and to O of the species; its sort is unchecked against measurements", "r²SCAN": -0.16, "HSE06": -0.18, "PBEsol": -0.1}, {"member": "iPrOH", "note": "2p3/2 of surface Ga bonded to 3 O, and to O of the species; its sort is unchecked against measurements", "r²SCAN": -0.17, "HSE06": -0.19, "PBEsol": -0.11}], "agreement": {"margin": 0.1, "all methods": {"on_each_member's_sign": {"agree": 1, "disagree": 0, "too_close_to_tell": 2}, "on_each_pair's_order": {"agree": 0, "disagree": 0, "too_close_to_tell": 3}}, "HSE06 against r²SCAN": {"on_each_member's_sign": {"agree": 3, "disagree": 0}, "on_each_pair's_order": {"agree": 0, "disagree": 0, "too_close_to_tell": 3}, "mean_difference": -0.02, "mean_absolute_difference_as_percent_of_the_mean_size": 12.2, "mean_absolute_difference_in_changes_between_members_as_percent_of_their_mean_size": null}, "PBEsol against r²SCAN": {"on_each_member's_sign": {"agree": 1, "disagree": 0, "too_close_to_tell": 2}, "on_each_pair's_order": {"agree": 0, "disagree": 0, "too_close_to_tell": 3}, "mean_difference": 0.06, "mean_absolute_difference_as_percent_of_the_mean_size": 36.7, "mean_absolute_difference_in_changes_between_members_as_percent_of_their_mean_size": null}}}]}